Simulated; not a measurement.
{"material": "amorphous SiO₂/largely crystalline HfO₂ with an oxide layer of 50% Sc and 50% V", "family": "dipole layers between amorphous silica and largely crystalline hafnia", "design": {"dopant": "Sc", "codopant": "V", "share": 50}, "added_cations_1e14_per_cm2": {"Sc": 3.63, "V": 3.63}, "method": "Learned potentials made this structure. NEP89 quenched the two films, and PET-MAD relaxed them, and then, with every mass set to 25 u, melted the middle of the stack at 5000 K, held it at 3200 K for 4.5 ps, cooled it to 1400 K in 9 ps and then to 100 K, and relaxed it. r²SCAN at 500 eV (PAW, Γ point, dipole correction) then relaxed it for up to 12 steps, towards 0.12 eV/Å. Atoms tagged 0 stayed where the potentials put them, and those tagged 2 moved as one body. The undoped stacks' and crystalline oxides' values were calculated beforehand in the DFT code, with the same PAW files. A threshold shift is the vacuum step of a blank, which is the same stack with a layer of HfO₂, less this stack's.", "check_against_measurements": "This method missed its check: for six elements, differences between mean shifts were 0.32 V off, where 0.25 was allowed and predicting no change gives 0.44. That supports a large change's direction, and not its size. The other quantities are unchecked. Measured with Sc alone, in other stacks: −0.05 V for a whole film of its oxide, with fixed charge taken out (Adachi et al., ECS Transactions 11(4), 157, 2007). No measured shift was compared for V.", "limits": "There is no silicon channel, gate metal or fixed charge, and the layer was put at the interface by hand. The potentials have no explicit long-range electrostatics. PET-MAD's energies favour large dipoles more than r²SCAN's do, so it probably exaggerates differences between layers. The slab's free faces can set its gap. The melt's height is fixed by an assumed volume for each oxide, which the added thickness mostly repeats.", "note": "This is one small glass. Its step scatters from glass to glass by 0.6 to 1.2 V, depending on the layer, so only the mean of many is a prediction. A state's shares are as the DFT code divides it among the atoms, and another division would give other shares.", "zero_of_the_shifts": "The blank only adds HfO₂ to HfO₂, which should shift nothing, yet its vacuum step lies 0.26 ± 0.05 V from that of the stack with no layer, for an unknown cause. So the zero of these shifts is unsure by about that much, and those from the blank were mostly more negative than the measured ones. This layer's mean shift is negative from the blank and positive from the stack with no layer, so the calculation doesn't show which way it moves a threshold.", "threshold_shift_of_all_cells_V": {"mean": -0.174, "standard_error": 0.071, "cells": 126, "mean_from_the_stack_with_no_layer": 0.092}, "r2SCAN": {"vacuum_step_hafnia_less_silica_eV": -2.03, "slab_gap_eV": 2.394, "highest_filled_state_shares": {"Si": 0.02, "O": 0.93, "Hf": 0.02, "V": 0.02, "Sc": 0.02}, "lowest_empty_state_shares": {"Si": 0.01, "O": 0.25, "Hf": 0.0, "V": 0.71, "Sc": 0.03}, "threshold_shift_V": 0.557, "largest_force_left_eV_per_angstrom": 0.079, "dopants": {"Sc": {"effective_coordination_number": 3.97, "oxygen_bond_angstrom": 2.002, "share_of_its_oxygens_on_Si": 0.35, "share_of_its_oxygens_on_Hf": 0.24}, "V": {"effective_coordination_number": 3.88, "oxygen_bond_angstrom": 1.708, "share_of_its_oxygens_on_Si": 0.27, "share_of_its_oxygens_on_Hf": 0.2}}, "Si_O_Si_bridges": 43, "oxygens_on_one_Si": 10, "O_O_bonds": 0}, "structure_from_the_learned_potentials": {"cell_angstrom": [10.5, 10.5, 29.0], "elements": "Si Si O O O O O Si O O Si O O O Si O O O Si O O Si Si O O O O Si O O O O Si O Si O Si O Si O O O O O Si O Si Si Si O O Si Si O O O O O O Si O O O O O Si O Si Si O Si O O O O Hf O Hf Hf Hf O O O O O O Hf Hf Hf O O O Hf Hf Hf O O O O O Hf O O O O Hf Hf O O Hf O Hf O O O Hf Hf O O O Hf Hf O O Hf O Hf Hf O Hf O Hf O O O O O O O O O O O O O O O V O O Sc O O Sc O O O O Sc O O V V O Sc O O V", "tags": "000111010100000011001001000110110001111011011111100000000101101100010110222122122112112112122112112122221111222212121212121111222122111111112222111111111111111111111111", "positions_angstrom": [[7.484, 8.54, 6.034], [7.099, 0.85, 6.022], [1.597, 6.34, 5.691], [5.466, 0.349, 11.727], [5.288, 4.869, 11.636], [8.14, 8.298, 10.738], [4.735, 9.194, 8.7], [1.935, 1.239, 13.924], [6.748, 2.186, 5.156], [8.235, 0.254, 11.357], [2.865, 2.581, 6.159], [6.34, 3.605, 7.266], [8.898, 7.745, 6.08], [1.711, 3.65, 5.722], [1.023, 4.974, 6.333], [5.766, 0.5, 6.922], [2.806, 4.782, 12.559], [7.537, 4.341, 12.441], [5.43, 6.338, 5.797], [4.28, 2.982, 5.518], [3.676, 3.885, 9.99], [6.027, 9.98, 8.172], [9.657, 0.68, 7.852], [9.492, 2.66, 11.154], [5.428, 6.012, 7.412], [2.886, 7.628, 7.648], [1.308, 4.886, 7.935], [3.87, 4.11, 11.614], [1.102, 6.621, 10.242], [9.919, 5.189, 6.141], [6.669, 0.328, 9.359], [7.354, 5.309, 14.879], [6.574, 5.019, 8.049], [10.076, 2.051, 8.647], [5.82, 3.424, 5.725], [2.525, 2.505, 14.721], [6.729, 0.89, 10.848], [4.206, 2.635, 12.25], [1.34, 8.08, 10.916], [6.456, 7.503, 5.368], [3.499, 1.24, 10.186], [10.01, 4.625, 9.622], [7.07, 8.876, 7.582], [0.073, 9.141, 10.99], [6.619, 4.12, 11.115], [6.795, 4.75, 9.627], [7.378, 3.886, 14.021], [3.995, 1.121, 11.77], [9.09, 9.53, 10.406], [3.097, 2.569, 7.758], [2.08, 8.963, 5.562], [1.762, 10.338, 6.392], [2.645, 7.499, 6.044], [8.332, 1.097, 7.042], [2.472, 10.2, 7.836], [7.482, 9.965, 5.222], [10.321, 6.966, 8.092], [2.544, 8.75, 10.066], [4.007, 6.961, 5.354], [0.47, 5.78, 9.028], [3.023, 0.466, 12.908], [2.395, 1.121, 5.638], [9.346, 10.013, 8.912], [1.446, 2.797, 10.031], [0.201, 0.15, 6.722], [9.241, 6.435, 6.97], [7.943, 5.784, 7.662], [10.358, 3.042, 9.897], [3.154, 8.936, 8.57], [0.678, 1.58, 13.014], [2.909, 2.584, 9.397], [5.884, 4.93, 5.07], [5.634, 4.168, 21.914], [5.636, 7.669, 21.907], [8.162, 0.675, 22.108], [0.192, 7.612, 19.808], [8.159, 7.673, 22.105], [4.378, 0.668, 23.491], [5.477, 0.515, 19.708], [9.627, 4.171, 23.503], [2.908, 7.665, 22.098], [4.243, 9.398, 20.163], [4.352, 5.81, 19.352], [0.387, 0.681, 21.91], [9.367, 4.278, 18.204], [1.555, 5.952, 20.178], [4.379, 4.166, 23.497], [8.133, 2.652, 18.522], [2.725, 9.458, 18.758], [5.668, 2.42, 23.871], [5.119, 0.594, 15.576], [0.383, 4.168, 21.92], [9.628, 7.672, 23.492], [8.143, 5.934, 18.743], [0.328, 4.198, 19.776], [3.228, 2.414, 23.926], [6.82, 9.412, 20.265], [9.571, 2.561, 20.058], [0.419, 9.423, 23.854], [1.013, 5.481, 14.288], [1.796, 9.419, 22.387], [0.385, 7.667, 21.91], [2.912, 0.671, 22.101], [3.229, 9.416, 23.912], [9.518, 5.886, 20.189], [0.043, 0.758, 19.816], [5.474, 4.184, 19.828], [3.999, 0.456, 18.161], [8.478, 5.926, 23.925], [9.631, 0.672, 23.495], [5.638, 0.678, 21.912], [1.792, 2.418, 22.4], [1.575, 7.787, 18.268], [5.667, 9.419, 23.859], [6.807, 2.303, 20.097], [7.044, 5.921, 22.396], [2.807, 2.276, 18.398], [8.159, 4.172, 22.117], [4.302, 2.509, 19.714], [3.229, 5.921, 23.923], [5.452, 7.699, 19.732], [7.046, 9.423, 22.395], [1.58, 2.395, 20.217], [6.457, 10.267, 18.003], [8.272, 9.303, 18.39], [6.905, 2.169, 16.893], [4.376, 7.666, 23.486], [1.791, 5.916, 22.399], [8.48, 9.422, 23.923], [2.72, 6.074, 18.097], [0.418, 5.923, 23.871], [7.044, 2.422, 22.402], [1.502, 9.417, 20.321], [1.468, 0.652, 18.318], [4.131, 8.102, 17.972], [6.88, 7.607, 18.338], [6.743, 5.966, 20.321], [2.879, 5.632, 16.297], [9.566, 9.388, 19.94], [8.957, 0.798, 18.434], [8.48, 2.421, 23.93], [5.667, 5.92, 23.863], [0.42, 2.418, 23.874], [2.908, 4.167, 22.114], [6.48, 7.326, 13.1], [9.359, 7.498, 18.224], [5.942, 3.158, 14.528], [0.595, 6.927, 13.668], [1.87, 4.125, 18.336], [6.026, 7.898, 15.671], [9.325, 1.693, 12.786], [1.666, 7.72, 12.48], [8.512, 2.782, 14.24], [2.87, 4.515, 14.554], [6.688, 2.49, 10.892], [9.234, 9.764, 13.803], [0.434, 7.979, 15.093], [9.562, 6.817, 13.005], [8.147, 8.178, 12.674], [6.805, 4.338, 18.383], [4.676, 5.763, 14.423], [10.286, 9.598, 15.141], [6.086, 6.562, 14.573], [4.23, 2.901, 16.936], [5.262, 9.4, 16.702], [1.23, 0.124, 15.028], [9.335, 9.621, 16.519], [5.496, 2.208, 15.962]]}, "structure_after_r2SCAN": {"cell_angstrom": [10.5, 10.5, 29.0], "elements": "Si Si O O O O O Si O O Si O O O Si O O O Si O O Si Si O O O O Si O O O O Si O Si O Si O Si O O O O O Si O Si Si Si O O Si Si O O O O O O Si O O O O O Si O Si Si O Si O O O O Hf O Hf Hf Hf O O O O O O Hf Hf Hf O O O Hf Hf Hf O O O O O Hf O O O O Hf Hf O O Hf O Hf O O O Hf Hf O O O Hf Hf O O Hf O Hf Hf O Hf O Hf O O O O O O O O O O O O O O O V O O Sc O O Sc O O O O Sc O O V V O Sc O O V", "tags": "000111010100000011001001000110110001111011011111100000000101101100010110222122122112112112122112112122221111222212121212121111222122111111112222111111111111111111111111", "positions_angstrom": [[7.484, 8.54, 6.034], [7.099, 0.85, 6.022], [1.597, 6.34, 5.691], [5.59, 0.356, 11.727], [5.451, 4.784, 11.665], [8.251, 8.218, 10.674], [4.735, 9.194, 8.7], [2.171, 1.204, 13.92], [6.748, 2.186, 5.156], [8.332, 0.18, 11.326], [2.865, 2.581, 6.159], [6.34, 3.605, 7.266], [8.898, 7.745, 6.08], [1.711, 3.65, 5.722], [1.023, 4.974, 6.333], [5.766, 0.5, 6.922], [2.958, 4.822, 12.502], [7.787, 4.353, 12.32], [5.43, 6.338, 5.797], [4.28, 2.982, 5.518], [3.793, 3.863, 9.964], [6.027, 9.98, 8.172], [9.657, 0.68, 7.852], [9.615, 2.558, 11.153], [5.428, 6.012, 7.412], [2.886, 7.628, 7.648], [1.308, 4.886, 7.935], [4.007, 4.097, 11.575], [1.132, 6.606, 10.225], [9.919, 5.189, 6.141], [6.724, 0.302, 9.351], [7.71, 5.248, 14.786], [6.574, 5.019, 8.049], [10.076, 2.051, 8.647], [5.82, 3.424, 5.725], [2.788, 2.417, 14.781], [6.848, 0.86, 10.835], [4.25, 2.622, 12.254], [1.404, 8.044, 10.912], [6.456, 7.503, 5.368], [3.587, 1.235, 10.184], [10.044, 4.602, 9.655], [7.07, 8.876, 7.582], [0.124, 9.091, 11.025], [6.774, 4.084, 11.084], [6.851, 4.723, 9.605], [7.771, 3.864, 13.884], [4.117, 1.102, 11.753], [9.165, 9.481, 10.367], [3.097, 2.569, 7.758], [2.08, 8.963, 5.562], [1.762, 10.338, 6.392], [2.645, 7.499, 6.044], [8.332, 1.097, 7.042], [2.472, 10.2, 7.836], [7.482, 9.965, 5.222], [10.321, 6.966, 8.092], [2.57, 8.761, 10.068], [4.007, 6.961, 5.354], [0.47, 5.771, 9.024], [3.234, 0.392, 12.925], [2.395, 1.121, 5.638], [9.416, 9.982, 8.891], [1.52, 2.802, 10.007], [0.201, 0.15, 6.722], [9.241, 6.435, 6.97], [7.943, 5.784, 7.662], [10.428, 3.02, 9.888], [3.154, 8.936, 8.57], [0.967, 1.605, 12.969], [2.982, 2.575, 9.389], [5.884, 4.93, 5.07], [6.249, 3.96, 21.733], [6.251, 7.46, 21.726], [8.776, 0.466, 21.927], [0.755, 7.43, 19.638], [8.774, 7.464, 21.924], [4.992, 0.46, 23.31], [6.036, 0.331, 19.537], [10.242, 3.962, 23.322], [3.522, 7.457, 21.917], [4.832, 9.215, 19.992], [4.96, 5.581, 19.182], [1.002, 0.473, 21.729], [9.967, 4.076, 18.018], [2.157, 5.764, 19.991], [4.994, 3.958, 23.316], [8.732, 2.454, 18.335], [3.292, 9.251, 18.602], [6.282, 2.212, 23.69], [5.698, 0.47, 15.359], [0.998, 3.96, 21.739], [10.242, 7.463, 23.311], [8.733, 5.733, 18.552], [0.916, 3.995, 19.59], [3.843, 2.206, 23.745], [7.416, 9.212, 20.088], [10.164, 2.376, 19.884], [1.034, 9.214, 23.673], [1.23, 5.346, 14.305], [2.411, 9.21, 22.206], [1.0, 7.459, 21.728], [3.526, 0.463, 21.92], [3.844, 9.208, 23.731], [10.116, 5.681, 19.996], [0.628, 0.561, 19.651], [6.076, 3.958, 19.646], [4.559, 0.227, 17.939], [9.093, 5.718, 23.744], [10.246, 0.464, 23.314], [6.253, 0.47, 21.731], [2.407, 2.21, 22.219], [2.117, 7.611, 18.106], [6.282, 9.211, 23.678], [7.403, 2.107, 19.918], [7.658, 5.712, 22.216], [3.368, 2.08, 18.2], [8.774, 3.963, 21.936], [4.89, 2.281, 19.512], [3.844, 5.713, 23.742], [6.023, 7.474, 19.549], [7.661, 9.214, 22.214], [2.175, 2.181, 20.042], [6.999, 10.107, 17.86], [8.792, 9.112, 18.304], [7.498, 2.01, 16.687], [4.991, 7.457, 23.306], [2.406, 5.707, 22.218], [9.095, 9.213, 23.742], [3.29, 5.924, 17.984], [1.033, 5.715, 23.69], [7.658, 2.214, 22.221], [2.089, 9.216, 20.158], [2.035, 0.447, 18.147], [4.68, 7.866, 17.861], [7.432, 7.394, 18.167], [7.354, 5.746, 20.138], [3.255, 5.497, 16.18], [10.152, 9.195, 19.81], [9.532, 0.594, 18.305], [9.095, 2.212, 23.75], [6.282, 5.711, 23.682], [1.034, 2.21, 23.693], [3.523, 3.959, 21.933], [6.756, 7.21, 12.978], [9.91, 7.338, 18.073], [6.374, 3.051, 14.354], [0.819, 6.772, 13.627], [2.462, 3.918, 18.185], [6.374, 7.772, 15.549], [9.602, 1.544, 12.755], [1.818, 7.662, 12.445], [8.932, 2.803, 14.111], [3.134, 4.422, 14.473], [6.826, 2.457, 10.876], [9.52, 9.724, 13.678], [0.729, 7.892, 15.004], [9.772, 6.688, 12.996], [8.411, 8.098, 12.599], [7.396, 4.132, 18.204], [4.998, 5.618, 14.336], [10.569, 9.498, 15.011], [6.397, 6.442, 14.458], [4.818, 2.727, 16.794], [5.744, 9.342, 16.559], [1.458, 0.069, 14.985], [9.594, 9.484, 16.359], [6.067, 2.072, 15.787]]}, "run_times": ["melt and quench of 2 cells with the learned potential PET-MAD, 64 runs (168 atoms): 1,994 to 5,073 s each on 4 vCPUs (AMD EPYC, Intel Xeon).", "r²SCAN relaxation, 128 runs (168 atoms): 128 to 999 s each on 16 vCPUs (AMD EPYC, Intel Xeon).", "HSE06 single point, 4 runs (168 atoms): 721 to 1,553 s each on 16 vCPUs (AMD EPYC, Intel Xeon)."]}